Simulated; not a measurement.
{"formula": "Y2RuAl3", "space_group": "P6_3/mmc", "property": "optical response and colour of a metal", "method": {"name": "r²SCAN", "program": "dft", "known_error": "In our tests on 21 metals, its reflectance near 633 nm missed the measured one by 4 percentage points in the median, but by 19 to 28 in copper, TiN and AuAl₂, and in an earlier test by 38 in VN."}, "notes": ["The spectrum is that of independent particles, without local fields or spin–orbit coupling. The free electrons' damping isn't calculated, but taken as 0.1 eV. The transitions between bands are smeared by 0.1 eV, and their lifetimes, which would smooth peaks and dips, are left out.", "A reflectance is a flat surface's at normal incidence, and the colour is that of its mirror reflection in daylight. They and ε are means over polarisations. The film is free-standing and has that mean ε, and the sunlight is AM1.5G. The sphere is far smaller than the wavelength, and a value for a range is a mean over photon energy.", "The lowest plasmon is taken as the first energy at which ε₁ rises through zero with an ε₂ under 2, or under 5 if that zero is sharp. The strongest peak of energy loss can lie far higher. Over 8 eV ε₁ often grazes zero, so the plasmon can be many eV wide, and another zero could have counted. Its energy hasn't been tested against measurement."], "values": {"unscreened_plasma_energy_of_free_electrons_eV": 2.47, "least_unscreened_plasma_energy_over_polarisations_eV": 2.21, "polarisation_of_plasmon_and_onset": "across c", "lowest_plasmon_eV": 15.46, "interband_onset_eV": null, "reflectance_percent": {"450 nm": 49, "550 nm": 55, "633 nm": 54, "650 nm": 54}, "permittivity_at_633_nm": {"ε1": 2.0, "ε2": 22}, "interband_ε2": {"0.5 eV": 38, "0.75 eV": 37, "1 eV": 45, "1.25 eV": 31, "1.5 eV": 24, "2 eV": 21, "3 eV": 15, "5 eV": 7.7}, "colour_CIELAB": {"L*": 78, "a*": -2, "b*": 4, "C*": 5}, "sunlight_absorbed_by_an_opaque_piece_percent": 44, "daylight_through_a_10_nm_film_percent": 21, "width_of_hyperbolic_range_eV": 0.0, "absorption_of_a_small_sphere_in_water_um2_per_um3": {"400 to 700 nm": 14, "700 to 1350 nm": 4.6}, "mean_interband_ε2_from_800_to_2500_nm": 35}, "structure": {"cell": {"a": 5.502, "c": 8.778}, "sites": [["Y", "4f", "1/3", "2/3", 0.0541], ["Ru", "2a", 0, 0, 0], ["Al", "6h", 0.8384, 0.6768, 0.25]], "relaxed_in": "r²SCAN", "starting_structure": "a calculated one from the Alexandria database"}, "ground_state": {"method": "r²SCAN", "program": "dft", "energy_above_hull_meV_per_atom": 0, "magnetic_order": "none"}, "notes_on_the_results": {"notes": ["The free electrons' plasma energy is 2.47 eV (2.6 across c and 2.2 along c). The plasmon is given for light polarised across c, where the crystal conducts best. That polarisation's ε₁ first rises through zero at 0.41 eV, but with an ε₂ of 52 that is too damped to count as a plasmon. The lowest zero that is sharp, or has little loss, is the plasmon at 15.46 eV.", "Up to 8 eV, the mean ε₂ of the transitions between bands has local peaks of 48 at 0.9 eV and 8.9 at 5.7 eV. For light polarised across c, the ε₂ of the transitions between bands is already over 1 at 0.3 eV, the lowest energy that is looked at, so no onset is given. A clear window, in which it stays under 1 just above the plasmon, is looked for only where the plasmon lies under 5 eV.", "The absorption of a small sphere of it in water has no strong, clear peak between 0.5 and 5 eV, but rises to 63 μm² per μm³ by 5 eV. The sphere's plasmon needs ε₁ near −3.5 and a small ε₂.", "From 1.31 eV to 1.79 eV, ε₁ is negative for one polarisation and positive for another, and that is the widest of several such stretches. But to count as hyperbolic it has to be larger in size than ε₂ in both, and no such range is 0.05 eV wide. Within that stretch it comes nearest at 1.48 eV, where ε is 8.8 + 22i across c and −4.6 + 30i along c."]}, "run_times": {"this_property": ["r²SCAN single point with independent-particle optics (12 atoms, 320 k-points, 97 empty bands): 17 min on 4 vCPUs (AMD EPYC)."]}}